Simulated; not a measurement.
{"formula": "PbCo(SeO4)2", "space_group": "C2/m", "property": "Bader charges", "method": {"name": "r²SCAN+U (U = 2.3 eV on Co), with Bader's analysis of the density", "program": "our DFT code", "known_error": "In our tests on over 100 crystals, our DFT code's and VASP's mean charges of an element differed by 0.01 e in the median, and by about 0.3 e at most, in perchlorates, where our DFT code's match a calculation with all the electrons."}, "notes": ["A Bader charge is not an oxidation state: in a salt it's usually smaller, and in an alloy it also counts how the atoms share the space.", "Our own script averages the atoms' charges, and gives any maximum of the density on a bond between two like atoms of a non-metal or metalloid to those atoms.", "The values leave out spin–orbit coupling.", "The remaining notes are on the crystal's structure and ground state.", "In our tests on oxides, the gap in r²SCAN with a U missed measured ones by 0.5 eV on average, and was about as often too wide as too narrow.", "With spin–orbit coupling a gap in r²SCAN+U is usually too narrow, so it needn't be nearer the real one than the gap without.", "r²SCAN+U can choose the wrong magnetic order, or give one to a crystal that really has none."], "values": {"mean_charges_e": {"Pb": 1.58, "Co": 1.52, "Se": 2.97, "O": -1.13}, "mean_basin_volumes_Å3": {"Pb": 22.2, "Co": 9.2, "Se": 8.4, "O": 15.3}}, "structure": {"cell": {"a": 8.265, "b": 5.528, "c": 7.57, "beta": 94.33}, "sites": [["Pb", "2a", 0, 0, 0], ["Co", "2c", 0, 0, 0.5], ["Se", "4i", 0.3719, 0, 0.7163], ["O", "4i", 0.243, 0, 0.5424], ["O", "4i", 0.2975, 0, 0.9118], ["O", "8j", 0.0122, 0.2546, 0.2898]], "relaxed_in": "r²SCAN+U (U = 2.3 eV on Co)", "starting_structure": "a calculated one from the Alexandria database"}, "ground_state": {"method": "r²SCAN+U", "program": "our DFT code", "energy_above_hull_meV_per_atom": 16, "magnetic_order": "antiferromagnetic"}, "run_times": {"this_property": ["Our DFT code, r²SCAN+U single point with Bader charges (24 atoms, 128 k-points, spin-polarised): 79 s on 16 vCPUs (Intel Xeon)."]}}